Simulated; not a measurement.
{"formula": "Ba5PtAs2O", "space_group": "Cmc2_1", "property": "refractive index and optical absorption", "method": {"name": "r²SCAN+rVV10 by independent particles, moved to HSE06's gap, without excitons, local fields, phonons or spin–orbit coupling", "program": "dft", "known_error": "In our tests on 54 crystals with direct gaps over 1.2 eV, it missed the refractive index measured below the gap by 3% on average, while Abbe numbers were about a quarter too high, and absorption near the edge was often only half the measured."}, "notes": ["If p, d or f levels of Pt form a band edge, spin–orbit coupling mixes them, which can brighten a weak or forbidden transition, though not one that parity forbids, and can shrink the spread between polarisations.", "The onsets share the error of HSE06's gap. We have no test on such crystals, and in our tests on nine compounds of Pd, Pt or Ir without moments, none an oxide, fluoride or chloride, HSE06 missed the measured gap by 0.3 eV on average, either way.", "Coordinates of k are in the reciprocal axes of the conventional cell."], "caution": "Some of these results are doubtful; see the notes after them.", "values": {"refractive_index_at_long_wavelengths": 3.03, "electronic_permittivity": 9.15, "refractive_index_at_589_nm": 3.45, "refractive_index_at_589_nm_by_polarisation": {"along a": 3.63, "along b": 3.48, "along c": 3.38}, "birefringence_at_long_wavelengths": 0.323, "birefringence_at_589_nm": 0.25, "abbe_number": null, "onset_of_direct_absorption_at_1_per_μm_eV": 1.29, "onset_above_band_gap_eV": 0.02, "onset_of_direct_absorption_at_10_per_μm_eV": 1.77, "direct_absorption_at_589_nm_per_μm": 25, "efficiency_of_an_ideal_solar_cell_0.5_μm_thick_by_direct_absorption_percent": 32.2}, "structure": {"cell": {"a": 4.739, "b": 18.629, "c": 13.113}, "sites": [["Ba", "4a", 0, 0.0175, 0], ["Ba", "4a", 0, 0.1491, 0.2494], ["Ba", "4a", 0, 0.1649, 0.613], ["Ba", "4a", 0, 0.2158, 0.9266], ["Ba", "4a", 0, 0.4814, 0.2399], ["Pt", "4a", 0, 0.3128, 0.2735], ["As", "4a", 0, 0.3596, 0.569], ["As", "4a", 0, 0.3926, 0.9347], ["O", "4a", 0, 0.0278, 0.6741]], "relaxed_in": "r²SCAN+rVV10", "starting_structure": "a calculated one from the Alexandria database"}, "ground_state": {"method": "r²SCAN+rVV10", "program": "dft", "energy_above_hull_meV_per_atom": 52, "magnetic_order": "none"}, "notes_on_the_results": {"notes": ["Every transition is moved up by 0.28 eV, which makes the least direct gap 1.29 eV, as in HSE06. That is also its band gap, to within 0.02 eV.", "The transition across r²SCAN+rVV10's least direct gap, at a point near k = (0, 1, 0.3), is weak: its Kane energy 2|p|²/m is 0.83 eV, as a mean over polarisations (0.00 along a, 0.00 along b and 2.5 along c). The first transition at that point whose mean Kane energy is 1 eV or more lies 0.77 eV higher.", "Some polarisation reaches 1 per μm at 1.29 eV, and at 1.44 eV all of them do, a spread of 0.15 eV. By axis, it is first reached at 1.44 eV along a, 1.41 eV along b and 1.29 eV along c.", "Up to 8 eV, the mean ε₂, smoothed by 0.1 eV, has peaks of 9.5 at 2.6 eV and 8.0 at 4.2 eV.", "Light of 589 nm lies above the direct gap, so the index there is the real part of a complex one, which we haven't tested and which can change fast with the wavelength. The mean index doesn't rise from 656 nm to 486, where it is 3.73 and 3.15, so it has no Abbe number.", "Sunlight (AM1.5G) offers 36.7 mA/cm² above the band gap of 1.27 eV, of which a film 500 nm thick on a mirror, with no reflection at its front, absorbs 35.8. With only the radiative loss of a perfect absorber with that gap, a film's efficiency would be 32.2%.", "Spin–orbit coupling, which is left out, narrows the least direct gap by 0.08 eV, and may move the onsets by as much.", "The remaining notes are on the crystal's structure and ground state.", "In our tests on compounds of Rh, Ir, Pd, Pt or Au with oxygen or a halogen, so narrow a gap in r²SCAN+rVV10 was typically 45 to 65% narrower than HSE06's, which may itself be too wide."]}, "run_times": {"this_property": ["HSE06 single point with band energies (18 atoms, 24 k-points, bands at 6 k-points): 53 s on 32 vCPUs (AMD EPYC).", "r²SCAN+rVV10 single point with independent-particle optics (18 atoms, 48 k-points, 24-point k-mesh for the optics, 264 bands, k·p interpolation between the k-points): 4.1 min on 4 vCPUs (AMD EPYC).", "r²SCAN+rVV10 single point with independent-particle optics (18 atoms, 48 k-points, 1 k-point for the optics, 90 empty bands): 2.2 min on 4 vCPUs (AMD EPYC).", "Together these used 54 vCPU-minutes."]}}